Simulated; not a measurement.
{"material": "amorphous Si₉₀B₁₀ oxynitride with 90% N", "nominal_atomic_percent": {"B": 4.26, "N": 51.62, "O": 5.74, "Si": 38.38}, "how_its_cells_were_made": "The learned potential PET-MAD-S 1.6 cooled 6 melts of about 101 atoms (starting temperature 3900 to 4300 K) at 110 to 120 K/ps, with its pressure corrected to DFT's, to 45% of their starting temperature, and then to 300 K in a few ps. VASP, in r²SCAN+rVV10 without spin, then relaxed each glass's atoms and volume at 0 K. Springs kept the hot anions from pairing. So fast a quench leaves more disorder than a real glass has, and the composition may really crystallise or unmix.", "caution": "Some of these results are doubtful; see the notes after them.", "cell": "Number 3 of 6. One cell's values scatter about the glass's.", "atoms_in_the_cell": {"B": 5, "N": 51, "O": 5, "Si": 37}, "structure": {"method": "A learned potential's quench, last relaxed in r²SCAN+rVV10 by our DFT code.", "cubic_cell_side_angstrom": 10.218, "positions_angstrom": {"B": [[4.6, 4.85, 2.21], [8.27, 1.62, 2.37], [0.2, 2.41, 2.01], [4.33, 4.75, 4.05], [6.05, 4.64, 0.21]], "N": [[1.53, 5.51, 4.97], [8.34, 3.37, 7.3], [8.03, 9.81, 4.18], [2.65, 6.1, 7.36], [1.56, 2.45, 4.84], [1.34, 8.45, 5.94], [2.87, 9.96, 4.75], [4.14, 7.7, 9.65], [5.37, 6.4, 7.56], [7.39, 1.29, 9.11], [9.28, 6.17, 0.3], [8.92, 9.24, 6.82], [5.34, 5.37, 1.12], [6.07, 9.91, 0.78], [5.2, 3.98, 3.21], [2.52, 2.32, 9.92], [9.37, 8.19, 2.09], [3.58, 5.5, 2.96], [6.8, 7.19, 3.44], [6.53, 8.12, 5.62], [3.99, 8.51, 7.1], [8.67, 0.5, 1.59], [2.33, 0.72, 7.27], [4.04, 8.14, 1.8], [10.2, 3.45, 1.05], [4.27, 4.99, 5.43], [7.09, 5.38, 5.78], [5.45, 10.06, 3.6], [9.26, 7.1, 5.1], [0.15, 5.78, 2.61], [3.94, 1.27, 2.31], [1.74, 7.89, 3.06], [0.69, 3.82, 6.94], [6.86, 7.33, 0.81], [2.82, 10.1, 0.02], [7.75, 4.78, 2.33], [1.27, 4.83, 9.27], [0.35, 10.14, 3.78], [5.8, 3.41, 7.27], [6.69, 0.78, 6.51], [9.79, 7.26, 8.07], [4.77, 1.03, 8.17], [9.52, 1.46, 5.94], [4.21, 1.84, 5.37], [9.44, 2.23, 3.09], [8.66, 9.05, 9.84], [6.64, 8.81, 8.26], [6.91, 4.01, 9.73], [6.87, 1.99, 2.29], [9.51, 4.39, 4.82], [1.41, 7.43, 0.36]], "O": [[7.24, 3.03, 4.67], [3.02, 3.31, 7.27], [3.6, 7.36, 4.69], [1.31, 1.6, 1.94], [0.06, 2.22, 8.86]], "Si": [[2.72, 9.45, 6.42], [0.61, 7.29, 1.93], [0.14, 1.5, 4.43], [5.6, 5.0, 6.58], [2.68, 1.28, 1.11], [2.9, 8.38, 0.41], [1.99, 4.54, 7.75], [5.62, 0.73, 2.1], [6.55, 8.9, 4.1], [3.88, 7.06, 8.11], [9.34, 4.91, 1.56], [10.01, 7.95, 6.45], [8.09, 4.0, 5.7], [7.72, 0.19, 0.2], [0.98, 3.21, 9.86], [2.68, 2.07, 6.17], [0.86, 3.97, 5.3], [6.82, 3.47, 3.15], [4.04, 0.71, 4.03], [5.69, 8.05, 7.04], [3.14, 0.99, 8.83], [6.32, 0.29, 8.16], [5.35, 1.89, 6.63], [8.44, 8.53, 8.27], [7.12, 3.01, 8.43], [6.72, 6.18, 2.06], [3.34, 7.21, 3.06], [8.22, 0.26, 5.83], [0.4, 6.4, 9.43], [9.82, 2.56, 7.33], [2.97, 6.14, 5.61], [7.5, 6.82, 5.02], [9.18, 9.67, 2.89], [5.39, 8.24, 0.61], [8.52, 7.72, 0.68], [10.18, 5.88, 4.3], [1.52, 9.05, 4.28]]}}, "density": {"method": "The volume that VASP's r²SCAN+rVV10 gave after the learned potential's quench.", "known_error": "It was 4% from the measured density (root mean square) in 45 oxide glasses and dense films.", "g_per_cm3": 2.94}, "thermal_conductivity": {"method": "Calculated by the harmonic theory of Allen and Feldman, in r²SCAN+rVV10 without spin, by our plane-wave PAW DFT code. That relaxed the cell's atoms again at its volume, to 0.003 eV/Å, and found its force constants by perturbation theory, at 500 eV and Γ. They were interpolated to 4×4×4 wavevectors, with the long-ranged forces of the Born charges. A mode's diffusivity sums its couplings to the others by the heat flux, and we gave that sum's delta function a Gaussian's standard deviation of 2 meV, which is four spacings of the lower half of the modes. The modes have Bose–Einstein statistics, and the structure is frozen at every temperature. Anharmonicity, the long free paths of sound waves, any electrons' heat and a film's interfaces are left out.", "known_error": "It usually reads low, and it failed its check on films. For about 55 bulk oxide glasses at room temperature, it gave a median 0.8 of the measured value, and 0.65 to 1.1 for eight in ten. About a quarter of those were measured as diffusivities, which we multiplied by our own heat capacities. For 19 oxide and nitride films the median was 0.8 too, but that range was 0.5 to 1.6, and it predicted the changes between one laboratory's films no better than assuming none. In–Zn and In–Ga–Zn oxides read 0.45 to 0.75, and no oxide of Hf or Zr could be checked. Other temperatures are nearly unchecked, and the cold values can be much lower still, as Si₃N₄'s was at 100 K.", "cautions": ["Some of these results are doubtful; see the notes after them."], "at_300_k_w_per_m_k": 1.36, "along_x_y_and_z_at_300_k_w_per_m_k": [1.37, 1.3, 1.42], "by_temperature_w_per_m_k": {"100 K": 0.478, "150 K": 0.787, "200 K": 1.03, "250 K": 1.22, "300 K": 1.36, "400 K": 1.56, "500 K": 1.67, "600 K": 1.75}, "notes_on_the_results": {"cautions": ["In this cell, halving or doubling the Gaussian changes the value at 100 K by 21%."]}}, "dielectric_response": {"method": "Perturbation theory in r²SCAN+rVV10 by our DFT code, on a shifted 2×2×2 mesh, with the ions' part from the harmonic modes at Γ. One soft mode can dominate that part in a cell.", "known_error": "These weren't themselves checked against measurements. In 356 oxide cells both constants were a median 2% above those of a method in VASP, whose static constant erred by about 25% against measured oxides. That one was 1.6 to 1.8 times too high for five of nine films with much La or Zr, and only 0.4 to 0.6 of the four highest measured constants, those of Nb₂O₅, SrTa₂O₆, LaLuO₃ and a bismuth borate.", "electronic_dielectric_constant": 3.92, "static_dielectric_constant": 7.62, "mean_born_charges_e": {"B": 1.92, "N": -2.4, "O": -2.02, "Si": 3.32}}, "notes_on_the_results": {"caution": ["In this cell, as last relaxed in r²SCAN+rVV10 by our DFT code, boron has only two neighbours within 2 Å at 1 of 5 sites. The learned potential's fast quench often leaves such atoms, which a real glass needn't have. In r²SCAN+rVV10, cells with them typically have a harmonic mode at 1,800 to 2,100 cm⁻¹, which cells without them lack."]}, "run_times": ["r²SCAN+rVV10 relaxation, perturbation theory with a field and Allen–Feldman sums in our DFT code (98 atoms): 311 s on 16 vCPUs (AMD EPYC)."]}